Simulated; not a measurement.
{"material": "amorphous B₂O₃ on monolayer WS₂", "family": "amorphous insulators on monolayer channels", "design": {"channel": "WS2", "host": "B", "guest": null, "share": 0.4, "nitrogen": 0}, "what": "one periodic stack of amorphous B₂O₃ and monolayer WS₂, with two interfaces", "formula": "W12B58H8O91S24", "method": "A stack is periodic, with one perfect trigonal prismatic sheet of 12 formula units between the two faces of a film of the insulator. The film was melted and quenched alone by the learned potential PET-MAD, with every mass set to 25 u, and four hydrogens on each face, which extra anions balance (two H₂O in an oxide). Restraints kept it within 21 Å, the anions apart, and each hydrogen on an anion near its face. That potential, with D3's dispersion, laid the sheet on the film and set the stack's height. Then r²SCAN+rVV10 relaxed its atoms for up to about eight steps at Γ, and r²SCAN at one other k-point lined up the sheet and the film's middle by the potentials at their atoms. The insulator's edges are medians over 6 cells of the glass alone, which PET-MAD quenched and r²SCAN relaxed. They are from PBE0 with 1/ε∞ of exact exchange, in one snapshot of PET-MAD's zero-point and 300 K vibrations. The sheet is cut from the 2H crystal, as r²SCAN+rVV10 relaxes that. Its edges are the free sheet's in HSE06, each moved as spin–orbit coupling moves r²SCAN's. The code is our DFT code, but for the crystal, the spin–orbit shifts and the glass's ε∞, which are VASP's. VASP is version 6.6.1, in our patched build r9 for the channel, and its unpatched build for the permittivity. Stacks and cells of the glass are tested by their structures, with limits of our own, and those that fail are left out of the means. A stack fails if its film flew apart in the melt, if its film is polarised, if it holds a molecule of N₂, or if it partly crystallised. A cell of the glass fails for either of the last two reasons, and also counts as partly crystallised if neighbouring cations' bond-order vectors q₆ overlap by over 0.5 on average. One with a bond between two anions is also run in r²SCAN on 2×2×2 k-points, and fails unless it has a gap of at least 0.5 eV there. Any that fail several tests are counted under only one. The method's own check against measurements was made without these tests. A film counts as polarised if its ions' formal charges, such as −2 for O, add up to a dipole of over 15 e Å, or if its potential varies by over 1 eV with depth. That potential is r²SCAN's at the atoms, less the bulk glass's, averaged over each of six layers 3 Å deep, and without the part that the two surfaces share in the median of this design's films. In 2 of the 6 cells of the glass that count, the relaxation stopped with a force of over 0.1 eV/Å left. The largest is 0.24 eV/Å. In 1 of the 6 cells of the glass that count, the conduction edge passes over a different number of empty levels in the snapshot than at rest, so its shift with the vibrations is partly a change of level.", "check_against_measurements": {"summary": "This method failed its check, against 20 barriers for holes by photoemission on MoS₂ and WS₂ of one or more layers. A change of insulator was 1.31 eV off (root mean square), where 0.5 was allowed and predicting no change gives 1.28. The values were 1.0 eV off, and the worst, one each of TiO₂ and ZnO, 2.5 eV. Three changes of channel on silica were 0.95 eV off, against 0.57. Six conduction edges by internal photoemission were from 0.4 eV too low to 1.4 eV too high. These figures are from before hydrogen was tethered to the anions in the melt. The channel's gap, which the barrier for electrons subtracts, is unchecked, as are the density, the permittivity and the bonds.", "properties": {}}, "caveats": ["A stack has a gap if r²SCAN gives it over 0.3 eV at its one k-point. The others are averaged in, and the mean is unsound if they are the majority.", "By our own rule, a cell is partly crystallised if its cations' strongest Bragg peak is over half a perfect crystal's. Glassy ones have 0.15 to 0.4 of it, and some lie between.", "The hybrid's gaps of these glasses can miss those of real films by about 2 eV either way. Silica's is 9.9 eV against a measured 8.9 (Afanas'ev and Stesmans, 2000).", "The quick quench leaves defects in some films, such as molecules of water, or silicon with under four anions."], "caution": "Some of these results are doubtful; see the notes after them.", "this_stack": {"electron_barrier_ev": 3.154, "hole_barrier_ev": 5.14, "r2scan_gap_at_one_k_point_ev": 2.493}, "mean_of_all_stacks": {"electron_barrier_ev": 3.292, "hole_barrier_ev": 5.002, "percent_with_a_gap": 100.0}, "stacks_in_the_mean": "9 of 16", "partly_crystallised": false, "strongest_bragg_peak_of_the_cations": 0.162, "closest_pair_across_without_hydrogen": {"atoms": "S–B", "angstrom": 2.94}, "hydrogens_on_no_anion": 0, "oxygens_with_two_or_more_hydrogens": 1, "quench_ps": 14.4, "structure_from_learned_potential": {"lattice_angstrom": [[10.97, 0.0, 0.0], [-5.485, 9.5, 0.0], [0.0, 0.0, 26.835]], "sites_fractional": [["W", 0.165, 0.6677, 0.053], ["S", 0.831, 0.3337, 0.9948], ["S", 0.8317, 0.3347, 0.1113], ["W", 0.331, 0.0016, 0.0533], ["S", 0.9978, 0.6679, 0.995], ["S", 0.9978, 0.666, 0.1108], ["W", 0.1639, 0.1669, 0.0542], ["S", 0.8312, 0.8337, 0.9953], ["S", 0.8314, 0.8346, 0.1119], ["W", 0.3317, 0.5016, 0.0541], ["S", 0.9987, 0.1675, 0.9954], ["S", 0.9974, 0.1682, 0.1117], ["W", 0.4981, 0.8345, 0.0534], ["S", 0.1654, 0.5005, 0.9954], ["S", 0.1642, 0.5017, 0.1117], ["W", 0.4982, 0.3341, 0.0541], ["S", 0.1632, 0.0004, 0.9958], ["S", 0.1645, 0.0007, 0.1119], ["W", 0.6645, 0.6675, 0.0537], ["S", 0.3307, 0.3337, 0.9969], ["S", 0.3311, 0.3347, 0.1126], ["W", 0.8314, 0.0006, 0.0535], ["S", 0.4976, 0.6671, 0.9954], ["S", 0.4983, 0.669, 0.1119], ["W", 0.6647, 0.168, 0.0533], ["S", 0.3317, 0.8352, 0.9949], ["S", 0.3308, 0.8353, 0.1109], ["W", 0.8305, 0.5, 0.053], ["S", 0.4976, 0.1682, 0.9954], ["S", 0.498, 0.167, 0.1119], ["W", 0.9972, 0.8338, 0.0537], ["S", 0.6633, 0.5, 0.9953], ["S", 0.6656, 0.5012, 0.1119], ["W", 0.9978, 0.3342, 0.0534], ["S", 0.6645, 0.001, 0.9951], ["S", 0.665, 0.0017, 0.1113], ["O", 0.6577, 0.1753, 0.5283], ["B", 0.5502, 0.8962, 0.3299], ["B", 0.2448, 0.1199, 0.3728], ["O", 0.6163, 0.3202, 0.4037], ["O", 0.8445, 0.2534, 0.3195], ["B", 0.4584, 0.847, 0.2422], ["O", 0.7551, 0.5648, 0.4159], ["O", 0.2926, 0.9332, 0.5712], ["O", 0.3534, 0.341, 0.5644], ["O", 0.5934, 0.9294, 0.782], ["O", 0.5635, 0.4864, 0.5178], ["O", 0.0757, 0.0833, 0.7996], ["B", 0.7038, 0.9074, 0.7756], ["B", 0.984, 0.3537, 0.3184], ["B", 0.1874, 0.0813, 0.7784], ["B", 0.2828, 0.0289, 0.5997], ["O", 0.6462, 0.8216, 0.469], ["O", 0.6814, 0.5616, 0.811], ["B", 0.3353, 0.2676, 0.8917], ["B", 0.5572, 0.9862, 0.6492], ["O", 0.8839, 0.8202, 0.8703], ["O", 0.0257, 0.3668, 0.452], ["B", 0.5015, 0.4324, 0.2439], ["O", 0.6585, 0.1184, 0.6345], ["O", 0.1203, 0.7303, 0.7446], ["B", 0.3638, 0.4763, 0.2443], ["O", 0.4787, 0.1401, 0.2519], ["B", 0.9955, 0.8253, 0.845], ["B", 0.5706, 0.0995, 0.231], ["O", 0.8878, 0.9324, 0.7005], ["O", 0.5514, 0.9728, 0.2198], ["O", 0.2717, 0.454, 0.4419], ["O", 0.0498, 0.4122, 0.7154], ["O", 0.3686, 0.8694, 0.7498], ["O", 0.1275, 0.2355, 0.4811], ["O", 0.6437, 0.6163, 0.5933], ["O", 0.9798, 0.2129, 0.7654], ["B", 0.2729, 0.3923, 0.5825], ["O", 0.2912, 0.7253, 0.5624], ["O", 0.4531, 0.827, 0.2922], ["B", 0.0351, 0.5873, 0.2762], ["B", 0.6521, 0.6066, 0.5426], ["O", 0.4684, 0.5859, 0.3908], ["O", 0.3849, 0.4021, 0.8872], ["O", 0.5402, 0.9303, 0.5143], ["B", 0.0048, 0.1156, 0.493], ["B", 0.6175, 0.2644, 0.546], ["B", 0.957, 0.2724, 0.7247], ["O", 0.3693, 0.7375, 0.2129], ["B", 0.4796, 0.2903, 0.4038], ["O", 0.9459, 0.9733, 0.6139], ["B", 0.5069, 0.9111, 0.7419], ["O", 0.3214, 0.1948, 0.7839], ["B", 0.9947, 0.0045, 0.2708], ["O", 0.8804, 0.0756, 0.4707], ["B", 0.3423, 0.6394, 0.5511], ["B", 0.3911, 0.4736, 0.7584], ["O", 0.7528, 0.7174, 0.5164], ["O", 0.6847, 0.2331, 0.2189], ["O", 0.217, 0.8183, 0.3826], ["O", 0.3564, 0.3458, 0.2506], ["O", 0.2131, 0.2197, 0.3566], ["O", 0.5552, 0.2394, 0.7961], ["O", 0.043, 0.8189, 0.2115], ["B", 0.1427, 0.3535, 0.4575], ["O", 0.6333, 0.2889, 0.8859], ["O", 0.09, 0.5995, 0.4246], ["B", 0.5633, 0.5362, 0.7887], ["O", 0.831, 0.801, 0.4343], ["O", 0.2636, 0.5022, 0.5644], ["B", 0.7997, 0.0921, 0.4355], ["O", 0.443, 0.5439, 0.8051], ["O", 0.9748, 0.3011, 0.2221], ["B", 0.4433, 0.2074, 0.7644], ["O", 0.9577, 0.8693, 0.284], ["O", 0.4341, 0.3735, 0.4249], ["O", 0.1224, 0.8654, 0.8663], ["O", 0.5108, 0.5636, 0.2385], ["O", 0.1839, 0.3199, 0.6216], ["O", 0.3361, 0.2674, 0.6689], ["B", 0.0911, 0.8268, 0.7651], ["O", 0.2975, 0.6554, 0.3804], ["O", 0.5426, 0.8201, 0.3703], ["O", 0.6797, 0.0897, 0.4503], ["B", 0.046, 0.0215, 0.5764], ["O", 0.8286, 0.9855, 0.8008], ["O", 0.4884, 0.2479, 0.534], ["O", 0.1811, 0.0623, 0.5907], ["B", 0.7709, 0.4279, 0.6195], ["O", 0.2653, 0.4239, 0.737], ["O", 0.6511, 0.0327, 0.3228], ["O", 0.0155, 0.4893, 0.3101], ["B", 0.5925, 0.2654, 0.8428], ["B", 0.8567, 0.7038, 0.4125], ["O", 0.3709, 0.0821, 0.6402], ["O", 0.0067, 0.0299, 0.5297], ["B", 0.7735, 0.2227, 0.6591], ["O", 0.9761, 0.7423, 0.3868], ["B", 0.4334, 0.6865, 0.3805], ["O", 0.4648, 0.6864, 0.5247], ["B", 0.1107, 0.8504, 0.3831], ["B", 0.2013, 0.6902, 0.3961], ["O", 0.0896, 0.3309, 0.3341], ["O", 0.2647, 0.6331, 0.7252], ["B", 0.7215, 0.6249, 0.6338], ["O", 0.7043, 0.3783, 0.5752], ["B", 0.0998, 0.2117, 0.3322], ["B", 0.5906, 0.272, 0.2388], ["O", 0.3806, 0.1607, 0.3855], ["O", 0.092, 0.1299, 0.6789], ["O", 0.0156, 0.0507, 0.2225], ["B", 0.356, 0.8564, 0.5828], ["B", 0.9749, 0.0109, 0.6629], ["O", 0.8199, 0.3596, 0.6483], ["O", 0.606, 0.4017, 0.2409], ["O", 0.2571, 0.5021, 0.244], ["O", 0.7933, 0.5536, 0.6382], ["O", 0.852, 0.4099, 0.4243], ["O", 0.9782, 0.7813, 0.796], ["O", 0.1752, 0.9669, 0.7534], ["O", 0.464, 0.1852, 0.7164], ["O", 0.0038, 0.0967, 0.3064], ["O", 0.8334, 0.106, 0.3862], ["B", 0.5503, 0.814, 0.5027], ["B", 0.7409, 0.7759, 0.4729], ["B", 0.9872, 0.78, 0.2583], ["B", 0.2532, 0.6212, 0.2325], ["O", 0.5097, 0.4672, 0.7433], ["O", 0.2868, 0.1411, 0.8986], ["O", 0.1379, 0.9845, 0.3765], ["O", 0.1352, 0.6307, 0.2387], ["O", 0.8425, 0.1915, 0.6951], ["O", 0.4594, 0.891, 0.6175], ["B", 0.3886, 0.4666, 0.4187], ["O", 0.6833, 0.7952, 0.7462], ["B", 0.7758, 0.1291, 0.3446], ["B", 0.3859, 0.1775, 0.6754], ["B", 0.6256, 0.0661, 0.4971], ["O", 0.567, 0.9445, 0.6963], ["B", 0.7449, 0.4363, 0.4143], ["B", 0.2046, 0.2367, 0.6542], ["O", 0.7183, 0.6997, 0.6736], ["B", 0.9925, 0.4627, 0.4329], ["B", 0.4673, 0.3614, 0.5385], ["B", 0.2501, 0.7452, 0.7391], ["B", 0.9596, 0.0915, 0.7861], ["B", 0.7643, 0.807, 0.7054], ["B", 0.1885, 0.4901, 0.7267], ["O", 0.9623, 0.6576, 0.2807], ["H", 0.9904, 0.2221, 0.2191], ["H", 0.874, 0.2616, 0.2204], ["H", 0.0188, 0.9836, 0.1999], ["H", 0.0723, 0.7565, 0.1976], ["H", 0.3952, 0.4505, 0.8547], ["H", 0.8392, 0.8584, 0.8492], ["H", 0.1561, 0.9408, 0.8905], ["H", 0.7141, 0.6205, 0.8404]]}, "structure_after_r2scan": {"lattice_angstrom": [[10.97, 0.0, 0.0], [-5.485, 9.5, 0.0], [0.0, 0.0, 26.835]], "sites_fractional": [["W", 0.18, 0.688, 0.0506], ["S", 0.8464, 0.3543, 0.9916], ["S", 0.8467, 0.3546, 0.1088], ["W", 0.3465, 0.021, 0.0507], ["S", 0.0134, 0.6881, 0.9919], ["S", 0.012, 0.6865, 0.1086], ["W", 0.1794, 0.1877, 0.0507], ["S", 0.8466, 0.8545, 0.9922], ["S", 0.8467, 0.8549, 0.1093], ["W", 0.347, 0.5218, 0.051], ["S", 0.0136, 0.188, 0.9918], ["S", 0.0126, 0.1884, 0.1089], ["W", 0.5133, 0.8543, 0.0505], ["S", 0.1806, 0.5217, 0.9922], ["S", 0.1794, 0.521, 0.1091], ["W", 0.5138, 0.3546, 0.0508], ["S", 0.1795, 0.0207, 0.9923], ["S", 0.1798, 0.0214, 0.1088], ["W", 0.6803, 0.688, 0.0506], ["S", 0.347, 0.3549, 0.9931], ["S", 0.3463, 0.3542, 0.1094], ["W", 0.847, 0.0213, 0.0504], ["S", 0.5133, 0.6876, 0.9921], ["S", 0.5145, 0.6885, 0.1091], ["W", 0.6801, 0.188, 0.0503], ["S", 0.3466, 0.8546, 0.9921], ["S", 0.3469, 0.8545, 0.1093], ["W", 0.8462, 0.5207, 0.0502], ["S", 0.5128, 0.1877, 0.9921], ["S", 0.5137, 0.1877, 0.1092], ["W", 0.0129, 0.8543, 0.0507], ["S", 0.6795, 0.5211, 0.992], ["S", 0.6806, 0.5215, 0.109], ["W", 0.0131, 0.3547, 0.0503], ["S", 0.6799, 0.0209, 0.9919], ["S", 0.6806, 0.0215, 0.1085], ["O", 0.6829, 0.1898, 0.5247], ["B", 0.5299, 0.8784, 0.332], ["B", 0.2354, 0.1427, 0.3788], ["O", 0.5942, 0.3358, 0.4223], ["O", 0.8154, 0.24, 0.3225], ["B", 0.4655, 0.8029, 0.2434], ["O", 0.7506, 0.5785, 0.4116], ["O", 0.2815, 0.9176, 0.5664], ["O", 0.359, 0.3353, 0.5619], ["O", 0.5407, 0.867, 0.777], ["O", 0.5849, 0.5044, 0.53], ["O", 0.0209, 0.0351, 0.7924], ["B", 0.6718, 0.8826, 0.7704], ["B", 0.9561, 0.3377, 0.3085], ["B", 0.139, 0.0422, 0.7732], ["B", 0.2649, 0.0067, 0.5968], ["O", 0.7108, 0.8389, 0.4826], ["O", 0.6471, 0.578, 0.8177], ["B", 0.2657, 0.3011, 0.8874], ["B", 0.5396, 0.9693, 0.6464], ["O", 0.878, 0.8185, 0.8735], ["O", 0.018, 0.4009, 0.4672], ["B", 0.5, 0.3825, 0.2342], ["O", 0.6422, 0.1009, 0.6313], ["O", 0.0873, 0.6935, 0.7443], ["B", 0.3622, 0.4258, 0.2374], ["O", 0.4785, 0.0899, 0.2416], ["B", 0.9863, 0.8251, 0.8468], ["B", 0.579, 0.0518, 0.2279], ["O", 0.8751, 0.936, 0.6982], ["O", 0.5652, 0.9255, 0.221], ["O", 0.2653, 0.4841, 0.464], ["O", 0.0331, 0.3934, 0.7067], ["O", 0.3344, 0.8485, 0.7413], ["O", 0.1107, 0.2718, 0.5049], ["O", 0.6629, 0.6016, 0.6113], ["O", 0.975, 0.207, 0.7613], ["B", 0.2903, 0.3964, 0.5831], ["O", 0.3115, 0.7295, 0.5476], ["O", 0.45, 0.7881, 0.2941], ["B", 0.0537, 0.5873, 0.2771], ["B", 0.677, 0.6094, 0.5603], ["O", 0.4437, 0.6003, 0.405], ["O", 0.2978, 0.432, 0.883], ["O", 0.5871, 0.946, 0.5163], ["B", 0.0164, 0.1344, 0.4944], ["B", 0.6462, 0.2811, 0.542], ["B", 0.9445, 0.2554, 0.7194], ["O", 0.3812, 0.6915, 0.2145], ["B", 0.4591, 0.3077, 0.4193], ["O", 0.9385, 0.9713, 0.6126], ["B", 0.4711, 0.8791, 0.7369], ["O", 0.2697, 0.1615, 0.7764], ["B", 0.0627, 0.0409, 0.262], ["O", 0.9514, 0.0976, 0.4493], ["B", 0.3773, 0.6518, 0.5503], ["B", 0.3732, 0.4638, 0.7502], ["O", 0.7875, 0.7255, 0.5397], ["O", 0.6929, 0.1867, 0.2162], ["O", 0.1976, 0.8318, 0.3875], ["O", 0.3588, 0.2985, 0.2482], ["O", 0.211, 0.2445, 0.3601], ["O", 0.4922, 0.1953, 0.8018], ["O", 0.1329, 0.8508, 0.2111], ["B", 0.1319, 0.3873, 0.4773], ["O", 0.5657, 0.3514, 0.8778], ["O", 0.051, 0.6173, 0.4292], ["B", 0.5349, 0.5359, 0.7883], ["O", 0.8855, 0.7862, 0.4587], ["O", 0.307, 0.5248, 0.5731], ["B", 0.8351, 0.0887, 0.4274], ["O", 0.4061, 0.5359, 0.7965], ["O", 0.9621, 0.2989, 0.2474], ["B", 0.3942, 0.1685, 0.7641], ["O", 0.0539, 0.921, 0.2809], ["O", 0.4109, 0.3886, 0.4414], ["O", 0.1234, 0.9052, 0.8608], ["O", 0.5056, 0.5106, 0.2251], ["O", 0.1909, 0.3192, 0.6191], ["O", 0.3323, 0.2513, 0.665], ["B", 0.0595, 0.7897, 0.7666], ["O", 0.2616, 0.6538, 0.3926], ["O", 0.5035, 0.8274, 0.379], ["O", 0.7377, 0.1044, 0.4536], ["B", 0.0358, 0.0177, 0.5745], ["O", 0.7856, 0.9921, 0.7914], ["O", 0.5136, 0.262, 0.5346], ["O", 0.1688, 0.0456, 0.5846], ["B", 0.8009, 0.4247, 0.6141], ["O", 0.2547, 0.4118, 0.7235], ["O", 0.6302, 0.0121, 0.3205], ["O", 0.9763, 0.4756, 0.306], ["B", 0.5239, 0.2687, 0.8426], ["B", 0.8664, 0.7109, 0.4161], ["O", 0.3418, 0.0486, 0.6403], ["O", 0.9923, 0.0329, 0.5287], ["B", 0.766, 0.1993, 0.6533], ["O", 0.9583, 0.7685, 0.3783], ["B", 0.4001, 0.6934, 0.3918], ["O", 0.5097, 0.7037, 0.5311], ["B", 0.0966, 0.8711, 0.3819], ["B", 0.171, 0.7016, 0.4028], ["O", 0.0649, 0.3291, 0.3337], ["O", 0.2436, 0.6166, 0.7159], ["B", 0.761, 0.6142, 0.6455], ["O", 0.7394, 0.3995, 0.5686], ["B", 0.1049, 0.2316, 0.3292], ["B", 0.5902, 0.2222, 0.2297], ["O", 0.365, 0.1819, 0.3982], ["O", 0.0876, 0.1281, 0.6764], ["O", 0.0718, 0.0735, 0.2128], ["B", 0.3518, 0.8462, 0.5758], ["B", 0.9676, 0.0108, 0.6613], ["O", 0.8313, 0.3334, 0.6371], ["O", 0.6034, 0.3509, 0.2288], ["O", 0.2549, 0.4515, 0.2397], ["O", 0.8348, 0.5451, 0.6401], ["O", 0.8269, 0.4206, 0.4433], ["O", 0.9624, 0.7463, 0.8036], ["O", 0.1318, 0.927, 0.75], ["O", 0.4316, 0.151, 0.7179], ["O", 0.0477, 0.1326, 0.2924], ["O", 0.82, 0.0701, 0.3773], ["B", 0.6017, 0.8307, 0.5097], ["B", 0.7933, 0.7808, 0.4934], ["B", 0.0757, 0.8223, 0.2577], ["B", 0.2593, 0.5781, 0.2324], ["O", 0.4983, 0.462, 0.7426], ["O", 0.2326, 0.1769, 0.8913], ["O", 0.1295, 0.0073, 0.379], ["O", 0.1494, 0.598, 0.2411], ["O", 0.8276, 0.1667, 0.6917], ["O", 0.4453, 0.8743, 0.6138], ["B", 0.3717, 0.4869, 0.436], ["O", 0.6782, 0.7774, 0.7436], ["B", 0.7566, 0.1097, 0.3418], ["B", 0.3644, 0.1493, 0.6745], ["B", 0.6696, 0.0804, 0.4974], ["O", 0.5458, 0.9305, 0.6941], ["B", 0.7267, 0.4498, 0.4256], ["B", 0.2039, 0.233, 0.6523], ["O", 0.7836, 0.6903, 0.6878], ["B", 0.9698, 0.4821, 0.4455], ["B", 0.4855, 0.37, 0.542], ["B", 0.2188, 0.7201, 0.7332], ["B", 0.9254, 0.0745, 0.78], ["B", 0.7773, 0.7991, 0.7085], ["B", 0.1722, 0.4737, 0.716], ["O", 0.0368, 0.7017, 0.2836], ["H", 0.992, 0.2299, 0.241], ["H", 0.8708, 0.2688, 0.2312], ["H", 0.0947, 0.0159, 0.1918], ["H", 0.1483, 0.7779, 0.1978], ["H", 0.3318, 0.4785, 0.8502], ["H", 0.7913, 0.7682, 0.8551], ["H", 0.1453, 0.9829, 0.8834], ["H", 0.6307, 0.5202, 0.8477]]}, "definitions": "The barrier for holes is the channel's valence edge less the insulator's, and that for electrons is the insulator's conduction edge less the channel's. By our own rule, the glass's valence edge passes over one filled level for every 20 anions, which in oxides usually puts it 0.2 to 0.7 eV under the highest, and with nitrogen can put it further. Its conduction edge passes over up to as many empty levels that are spread over fewer than ten atoms.", "notes_on_the_results": {"caveats": ["The barriers rest on the dipoles of the film's faces, which the potential and the assumed amount of hydrogen set, and the standard errors leave that out. The potential feels no long-range field, and nothing keeps a film unpolarised. So a stack's barriers are for the film's middle, between faces whose own can differ by up to 1 eV in the stacks that count. An insulator that is grown on a sheet may meet it quite differently, and its screening of the sheet's gap isn't included."]}, "run_times": ["r²SCAN and HSE06 on the channel in our DFT code, 2 runs (3 to 12 atoms): 22 to 28 s each on 16 vCPUs (AMD EPYC, Intel Xeon).", "melt, quench and vibrations of the glass with PET-MAD, 6 runs (130 atoms): 1,594 to 1,760 s each on 4 vCPUs (Intel Xeon).", "r²SCAN relaxation of the glass in our DFT code, 6 runs (130 atoms): 505 to 1,236 s each on 16 vCPUs (AMD EPYC, Intel Xeon).", "levels of the glass in our DFT code, once with HSE06 and twice with dielectric-dependent PBE0, 6 runs (130 atoms): 222 to 370 s each on 16 vCPUs (AMD EPYC, Intel Xeon).", "melt and quench of the film with PET-MAD, 16 runs (157 atoms): 2,784 to 7,481 s each on 4 vCPUs (AMD EPYC).", "relaxation of the sheet on the film with PET-MAD and D3, 16 runs (193 atoms): 373 to 783 s each on 4 vCPUs (AMD EPYC, Intel Xeon).", "r²SCAN+rVV10 relaxation of the stack in our DFT code, 16 runs (193 atoms): 59 to 143 s each on 16 vCPUs (AMD EPYC, Intel Xeon)."]}